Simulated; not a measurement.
{"material": "amorphous Ta₀.₇Ca₀.₃O₂.₀₅ on monolayer WS₂", "family": "amorphous insulators on monolayer channels", "design": {"channel": "WS2", "host": "Ta", "guest": "Ca", "share": 0.3, "nitrogen": 0}, "what": "one cell of amorphous Ta₀.₇Ca₀.₃O₂.₀₅", "formula": "Ca10Ta24O70", "method": "Quenched from the melt with the learned potential PET-MAD, which also gave the vibrations, and relaxed with its cell in r²SCAN (our DFT code). The gap with vibrations is from one snapshot, so its difference from the gap at rest is noisy. A gap is at Γ. It passes over one filled level for every 20 anions, and up to as many empty ones that are spread over fewer than ten atoms. The optical permittivity is from r²SCAN in VASP.", "check_against_measurements": {"summary": "This method failed its check, against 20 barriers for holes by photoemission on MoS₂ and WS₂ of one or more layers. A change of insulator was 1.31 eV off (root mean square), where 0.5 was allowed and predicting no change gives 1.28. The values were 1.0 eV off, and the worst, one each of TiO₂ and ZnO, 2.5 eV. Three changes of channel on silica were 0.95 eV off, against 0.57. Six conduction edges by internal photoemission were from 0.4 eV too low to 1.4 eV too high. These figures are from before hydrogen was tethered to the anions in the melt. The channel's gap, which the barrier for electrons subtracts, is unchecked, as are the density, the permittivity and the bonds.", "properties": {}}, "caveats": ["By our own rule, a cell is partly crystallised if its cations' strongest Bragg peak is over half a perfect crystal's. Glassy ones have 0.15 to 0.4 of it, and some lie between.", "The hybrid's gaps of these glasses can miss those of real films by about 2 eV either way. Silica's is 9.9 eV against a measured 8.9 (Afanas'ev and Stesmans, 2000)."], "quench_ps": 13.8, "partly_crystallised": false, "density_g_cm3": 5.654, "optical_permittivity_zz": 3.238, "gap_ev": {"r2scan": 4.025, "hse06": 5.099, "dielectric_dependent_pbe0": 6.427, "dielectric_dependent_pbe0_with_vibrations": 6.274}, "cations": {"Ca": {"anions_around": 5.8, "median_bond_angstrom": 2.398}, "Ta": {"anions_around": 5.583, "median_bond_angstrom": 1.962}}, "largest_force_left_ev_angstrom": 0.021, "structure_from_learned_potential": {"lattice_angstrom": [[11.97, 0.0, 0.0], [0.0, 11.97, 0.0], [0.0, 0.0, 11.97]], "sites_fractional": [["O", 0.134, 0.1334, 0.4578], ["Ca", 0.7126, 0.2337, 0.1055], ["Ta", 0.4462, 0.073, 0.6093], ["Ta", 0.8854, 0.77, 0.0801], ["O", 0.5402, 0.9185, 0.2868], ["O", 0.8587, 0.9313, 0.0573], ["O", 0.6205, 0.5812, 0.3288], ["Ta", 0.4012, 0.8615, 0.2223], ["Ca", 0.9564, 0.9513, 0.8826], ["Ta", 0.2855, 0.9295, 0.745], ["O", 0.3904, 0.841, 0.8331], ["O", 0.3571, 0.4258, 0.8787], ["Ta", 0.0378, 0.0372, 0.5577], ["Ta", 0.0851, 0.8235, 0.6603], ["O", 0.8817, 0.2904, 0.0116], ["O", 0.1996, 0.6811, 0.4548], ["O", 0.9896, 0.8254, 0.1866], ["O", 0.2149, 0.2913, 0.711], ["Ta", 0.507, 0.5531, 0.2366], ["O", 0.0915, 0.4196, 0.044], ["Ta", 0.161, 0.432, 0.1859], ["Ca", 0.0259, 0.578, 0.9454], ["O", 0.0663, 0.4487, 0.3053], ["O", 0.7857, 0.5272, 0.9378], ["O", 0.5023, 0.0626, 0.4644], ["O", 0.8602, 0.9668, 0.3007], ["O", 0.4275, 0.6615, 0.9685], ["O", 0.9798, 0.9413, 0.6855], ["O", 0.0148, 0.0882, 0.0375], ["Ta", 0.5051, 0.8098, 0.9322], ["O", 0.5973, 0.6384, 0.6656], ["O", 0.002, 0.4701, 0.7746], ["Ta", 0.7588, 0.5518, 0.0869], ["O", 0.6303, 0.7271, 0.8857], ["O", 0.7377, 0.7159, 0.1051], ["O", 0.5364, 0.155, 0.1564], ["O", 0.1908, 0.5891, 0.1887], ["Ta", 0.5106, 0.0733, 0.3034], ["O", 0.5009, 0.3704, 0.4972], ["O", 0.5853, 0.4948, 0.8556], ["O", 0.3697, 0.5103, 0.101], ["O", 0.0576, 0.1621, 0.6547], ["Ta", 0.658, 0.0674, 0.83], ["O", 0.3947, 0.5192, 0.3575], ["O", 0.4341, 0.6962, 0.2156], ["O", 0.6637, 0.122, 0.3294], ["Ca", 0.1075, 0.5144, 0.4746], ["O", 0.9153, 0.6044, 0.1086], ["O", 0.897, 0.0591, 0.4943], ["Ca", 0.2119, 0.1445, 0.2646], ["O", 0.0907, 0.0053, 0.2486], ["O", 0.2613, 0.8065, 0.1489], ["Ta", 0.0344, 0.3114, 0.7397], ["O", 0.8472, 0.2585, 0.4037], ["O", 0.8931, 0.2659, 0.7569], ["O", 0.1949, 0.6522, 0.9687], ["O", 0.8713, 0.1515, 0.2102], ["O", 0.1471, 0.8854, 0.8125], ["O", 0.3577, 0.07, 0.7674], ["Ta", 0.4267, 0.271, 0.1409], ["O", 0.6718, 0.1935, 0.9181], ["O", 0.3649, 0.0188, 0.2297], ["O", 0.7716, 0.4837, 0.7115], ["O", 0.8188, 0.6866, 0.7379], ["O", 0.5804, 0.1025, 0.691], ["Ta", 0.2904, 0.6602, 0.0821], ["Ta", 0.4008, 0.3644, 0.3871], ["Ta", 0.8166, 0.116, 0.3629], ["Ta", 0.9526, 0.9976, 0.1782], ["O", 0.7953, 0.0159, 0.8106], ["O", 0.1881, 0.9883, 0.6305], ["Ca", 0.1304, 0.8188, 0.311], ["Ta", 0.6814, 0.6112, 0.7833], ["O", 0.9274, 0.5562, 0.5311], ["Ca", 0.2985, 0.246, 0.8692], ["O", 0.2521, 0.3588, 0.4598], ["Ca", 0.7626, 0.3534, 0.8534], ["O", 0.5041, 0.3824, 0.248], ["O", 0.4063, 0.2069, 0.3206], ["O", 0.5797, 0.9524, 0.8994], ["Ca", 0.5644, 0.5514, 0.5075], ["O", 0.0665, 0.3581, 0.5805], ["O", 0.3222, 0.8522, 0.3694], ["Ta", 0.0252, 0.2468, 0.0298], ["O", 0.4339, 0.6807, 0.5137], ["O", 0.2865, 0.3439, 0.229], ["O", 0.3431, 0.1822, 0.5688], ["O", 0.2471, 0.7812, 0.6562], ["O", 0.0321, 0.683, 0.6918], ["O", 0.3124, 0.2094, 0.0587], ["Ta", 0.4647, 0.4899, 0.9599], ["O", 0.3966, 0.9226, 0.6083], ["O", 0.5903, 0.5448, 0.0936], ["O", 0.47, 0.8637, 0.0734], ["Ta", 0.9074, 0.5675, 0.679], ["Ta", 0.1916, 0.2502, 0.5612], ["Ca", 0.9115, 0.3531, 0.2664], ["O", 0.0957, 0.2587, 0.8854], ["O", 0.5081, 0.3425, 0.0267], ["O", 0.7679, 0.4154, 0.1632], ["O", 0.9491, 0.7595, 0.9413], ["O", 0.0689, 0.8723, 0.5055], ["O", 0.0775, 0.2655, 0.1815], ["Ta", 0.3166, 0.7679, 0.5057]]}, "structure_after_r2scan": {"lattice_angstrom": [[12.015, 0.129, -0.041], [0.129, 11.806, -0.029], [-0.041, -0.029, 12.142]], "sites_fractional": [["O", 0.1363, 0.1366, 0.4579], ["Ca", 0.7072, 0.2376, 0.1011], ["Ta", 0.4464, 0.0707, 0.6091], ["Ta", 0.8812, 0.7757, 0.0766], ["O", 0.5392, 0.9136, 0.2854], ["O", 0.8584, 0.9397, 0.0574], ["O", 0.623, 0.5811, 0.3265], ["Ta", 0.4004, 0.8619, 0.2192], ["Ca", 0.9578, 0.9528, 0.8803], ["Ta", 0.2863, 0.9269, 0.7406], ["O", 0.3876, 0.8388, 0.8347], ["O", 0.3635, 0.4217, 0.8809], ["Ta", 0.0392, 0.0402, 0.5538], ["Ta", 0.0847, 0.8253, 0.6584], ["O", 0.8833, 0.2902, 0.0123], ["O", 0.2012, 0.6806, 0.4509], ["O", 0.9877, 0.8261, 0.1828], ["O", 0.2157, 0.2821, 0.7149], ["Ta", 0.5096, 0.5509, 0.2361], ["O", 0.0891, 0.4216, 0.0477], ["Ta", 0.1562, 0.4325, 0.1898], ["Ca", 0.0238, 0.5779, 0.9465], ["O", 0.0623, 0.455, 0.3068], ["O", 0.7885, 0.5267, 0.9383], ["O", 0.499, 0.0556, 0.4647], ["O", 0.8669, 0.9703, 0.3024], ["O", 0.4266, 0.6582, 0.9705], ["O", 0.981, 0.9479, 0.6822], ["O", 0.0189, 0.0898, 0.0405], ["Ta", 0.5025, 0.8083, 0.9331], ["O", 0.5875, 0.6248, 0.668], ["O", 0.0019, 0.4727, 0.7763], ["Ta", 0.7591, 0.5554, 0.0839], ["O", 0.6257, 0.722, 0.8838], ["O", 0.7343, 0.7232, 0.098], ["O", 0.5373, 0.1529, 0.1622], ["O", 0.1939, 0.5893, 0.1896], ["Ta", 0.5115, 0.0708, 0.307], ["O", 0.5012, 0.3682, 0.4972], ["O", 0.5905, 0.4857, 0.8606], ["O", 0.3745, 0.5057, 0.1017], ["O", 0.0568, 0.1689, 0.6483], ["Ta", 0.6559, 0.0622, 0.8291], ["O", 0.4001, 0.5219, 0.3589], ["O", 0.4323, 0.6944, 0.2138], ["O", 0.662, 0.1187, 0.3371], ["Ca", 0.1033, 0.5192, 0.4762], ["O", 0.913, 0.6086, 0.1096], ["O", 0.8983, 0.0643, 0.4926], ["Ca", 0.212, 0.1435, 0.2689], ["O", 0.0934, 0.0036, 0.2474], ["O", 0.2609, 0.8074, 0.1449], ["Ta", 0.0407, 0.3117, 0.7437], ["O", 0.8424, 0.2652, 0.4017], ["O", 0.9029, 0.2622, 0.7654], ["O", 0.1936, 0.6471, 0.9713], ["O", 0.8683, 0.1553, 0.2115], ["O", 0.1476, 0.8835, 0.8067], ["O", 0.3597, 0.067, 0.7638], ["Ta", 0.4264, 0.2716, 0.1449], ["O", 0.6727, 0.1898, 0.9157], ["O", 0.365, 0.0212, 0.2296], ["O", 0.7741, 0.478, 0.7144], ["O", 0.8087, 0.6859, 0.734], ["O", 0.5797, 0.0979, 0.6909], ["Ta", 0.2911, 0.6573, 0.0813], ["Ta", 0.3995, 0.3657, 0.3898], ["Ta", 0.8157, 0.12, 0.3628], ["Ta", 0.9545, 0.0004, 0.179], ["O", 0.7917, 0.0046, 0.8103], ["O", 0.1872, 0.9936, 0.6319], ["Ca", 0.1327, 0.8112, 0.3016], ["Ta", 0.6771, 0.6044, 0.7819], ["O", 0.9206, 0.5544, 0.5329], ["Ca", 0.303, 0.2424, 0.8713], ["O", 0.2522, 0.3627, 0.4625], ["Ca", 0.7675, 0.3485, 0.8547], ["O", 0.505, 0.3805, 0.2509], ["O", 0.4061, 0.2072, 0.3219], ["O", 0.5756, 0.9511, 0.9001], ["Ca", 0.5644, 0.5509, 0.5024], ["O", 0.0742, 0.3684, 0.588], ["O", 0.3185, 0.8529, 0.3639], ["Ta", 0.0279, 0.2499, 0.0307], ["O", 0.4365, 0.6881, 0.5078], ["O", 0.2856, 0.3475, 0.2323], ["O", 0.3458, 0.1848, 0.5685], ["O", 0.2456, 0.7798, 0.6508], ["O", 0.0255, 0.6861, 0.6872], ["O", 0.3142, 0.2135, 0.0593], ["Ta", 0.4693, 0.4856, 0.9625], ["O", 0.3936, 0.9193, 0.6058], ["O", 0.5918, 0.5466, 0.0943], ["O", 0.4683, 0.8633, 0.0733], ["Ta", 0.904, 0.5679, 0.6787], ["Ta", 0.1926, 0.2522, 0.5631], ["Ca", 0.9093, 0.3563, 0.2666], ["O", 0.101, 0.261, 0.8897], ["O", 0.5143, 0.3381, 0.0336], ["O", 0.7685, 0.4187, 0.1609], ["O", 0.9446, 0.7613, 0.9402], ["O", 0.073, 0.8757, 0.5051], ["O", 0.0775, 0.2674, 0.1833], ["Ta", 0.3149, 0.7717, 0.5006]]}, "run_times": ["r²SCAN and HSE06 on the channel in our DFT code, 2 runs (3 to 12 atoms): 22 to 28 s each on 16 vCPUs (AMD EPYC, Intel Xeon).", "melt, quench and vibrations of the glass with PET-MAD, 6 runs (104 atoms): 1,608 to 1,800 s each on 4 vCPUs (AMD EPYC).", "r²SCAN relaxation of the glass in our DFT code, 6 runs (104 atoms): 127 to 1,175 s each on 16 vCPUs (AMD EPYC, Intel Xeon).", "levels of the glass in our DFT code, once with HSE06 and twice with dielectric-dependent PBE0, 6 runs (104 atoms): 307 to 960 s each on 16 vCPUs (AMD EPYC, Intel Xeon).", "melt and quench of the film with PET-MAD, 16 runs (125 atoms): 1,939 to 2,838 s each on 4 vCPUs (AMD EPYC).", "relaxation of the sheet on the film with PET-MAD and D3, 16 runs (161 atoms): 454 to 661 s each on 4 vCPUs (AMD EPYC).", "r²SCAN+rVV10 relaxation of the stack in our DFT code, 16 runs (161 atoms): 71 to 257 s each on 16 vCPUs (AMD EPYC, Intel Xeon)."]}